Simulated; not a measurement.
{"formula": "TiAu", "space_group": "P4/nmm", "property": "relaxed structure and ground state", "method": {"name": "PBEsol", "program": "dft", "in_general": "The crystal is relaxed with density functional theory in a plane-wave PAW code, using PBEsol, a GGA functional, with spin. DFT starts from a learned potential's guess (PET-MAD or PET-OMat) where that lies near the starting structure, and from the starting structure too where the guess goes far. A few collinear magnetic orders are tried wherever a moment survives, and the relaxation keeps the starting symmetry unless such an order lowers it. All this is at 0 K, for perfectly ordered crystals, without zero-point energy, spin–orbit coupling, a Hubbard U or long-range dispersion forces."}, "values": {"volume_Å3_per_atom": 16.43, "density_g_per_cm3": 12.37, "formation_energy_eV_per_atom": -0.469, "band_gap_eV": 0.0, "magnetic_order": "none"}, "structure": {"origin_choice": 2, "cell": {"a": 3.306, "c": 6.011}, "sites": [["Ti", "2c", 0.25, 0.25, 0.1356], ["Au", "2c", 0.25, 0.25, 0.6389]], "relaxed_in": "PBEsol", "starting_structure": "a calculated one from the Materials Project", "before_relaxation": {"space_group": "P4/nmm", "origin_choice": 2, "cell": {"a": 3.322, "c": 6.103}, "sites": [["Ti", "2c", 0.25, 0.25, 0.1355], ["Au", "2c", 0.25, 0.25, 0.6397]]}}, "notes_on_the_results": {"notes": ["Relaxed TiAu: space group P4/nmm, 4 atoms in the primitive cell, 16.43 Å³ per atom, 12.37 g/cm³", "Neighbours: Ti has 6 Au (4 at 2.70, 1 at 2.99 and 1 at 3.03 Å) and 8 Ti (4 at 2.85 and 4 at 3.31 Å). Au has 6 Ti (4 at 2.70, 1 at 2.99 and 1 at 3.03 Å) and 4 Au at 2.87 Å.", "Formation energy: −0.469 eV per atom, from ω-Ti (space group P6/mmm; PBEsol puts this form 14 meV per atom lower than hcp Ti) and fcc Au (space group Fm-3m).", "Magnetism: no moments. No lower state came from starting with parallel spins.", "Band gap (PBEsol): none, so it is a metal. The density of states at the Fermi level, averaged over about 0.1 eV, is 0.51 per eV per atom."]}, "run_times": {"this_calculation": ["PBEsol single point, 4 runs (4 atoms): from 5 s (486 k-points, light settings) to 12 s (486 k-points, spin-polarised, light settings) on 4 vCPUs, summing to 30 s.", "PBEsol relaxation, 2 runs (4 atoms, 6 steps): 7 s (512 k-points) and 52 s (3,150 k-points) on 4 vCPUs.", "PBEsol single point with band energies (4 atoms, 648 k-points, bands at 288 k-points): 5 s on 4 vCPUs (AMD EPYC).", "Together these used 6.3 vCPU-minutes."]}}